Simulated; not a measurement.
{"formula": "Sr2GeF8", "space_group": "C2/m", "property": "Seebeck coefficient against doping and temperature", "of": {"carriers": "holes"}, "method": {"name": "Boltzmann equation at a constant relaxation time, on r²SCAN's bands with spin–orbit coupling", "program": "The DFT code and BoltzTraP2 26.3.1", "known_error": "In our only tests with gaps over 1 eV in r²SCAN, on three oxides and TiCoSb, whose gaps reach 2.2 eV, it fell short of all 14 measured coefficients, typically by a third."}, "notes": ["BoltzTraP2 interpolated the bands from 223 k-points that symmetry leaves distinct, and misses further points near the edges by about 1 meV.", "Each mass is that of one parabolic band with as many holes and the same conductivity or Seebeck coefficient.", "While one sign of carrier conducts, the coefficient depends on how the relaxation time changes with energy, and not on its length. The second set of values has scattering in proportion to the density of states, which in doped crystals missed measurements by more, nearly always falling short, and sometimes had the wrong sign.", "Doping only moves the Fermi level in the static crystal's bands, which is crude at 10²¹ per cm³. Phonon drag and polarons are left out, and whether the crystal can be so doped or so heated isn't calculated.", "The remaining notes are on the crystal's structure and ground state.", "The gap of a halide in r²SCAN is typically 25 to 35% too narrow, by our tests."], "caution": "Some of these results are doubtful; see the notes after them.", "structure": {"cell": {"a": 9.854, "b": 7.479, "c": 4.677, "beta": 109.62}, "sites": [["Sr", "4i", 0.336, 0, 0.644], ["Ge", "2a", 0, 0, 0], ["F", "4i", 0.111, 0, 0.7727], ["F", "4i", 0.4069, 0, 0.1931], ["F", "8j", 0.1172, 0.1695, 0.242]], "relaxed_in": "r²SCAN", "starting_structure": "a calculated one from the Alexandria database"}, "values": {"net_doping_per_cm3": [1e+18, 1e+19, 1e+20, 1e+21], "seebeck_coefficient_microvolt_per_K": {"300 K": [735, 536, 337, 125], "600 K": [777, 578, 380, 180], "900 K": [824, 626, 428, 232]}, "seebeck_coefficient_with_scattering_by_density_of_states_microvolt_per_K": {"300 K": [748, 550, 350, 134], "600 K": [765, 567, 368, 161], "900 K": [797, 598, 400, 199]}, "seebeck_coefficient_by_axis_microvolt_per_K": {"best conducting": {"300 K": [735, 536, 337, 125], "600 K": [776, 577, 378, 178], "900 K": [822, 624, 426, 229]}, "second": {"300 K": [744, 546, 351, 188], "600 K": [880, 682, 484, 293], "900 K": [918, 719, 521, 323]}, "third": {"300 K": [725, 527, 331, 171], "600 K": [935, 736, 540, 355], "900 K": [980, 782, 584, 385]}}, "conductivity_over_relaxation_time_1e18_per_ohm_m_s": {"300 K": [0.008, 0.08, 0.8, 7.3], "600 K": [0.0051, 0.051, 0.51, 4.5], "900 K": [0.0033, 0.033, 0.32, 3.0]}, "conductivity_over_relaxation_time_by_axis_1e18_per_ohm_m_s": {"best conducting": {"300 K": [0.024, 0.24, 2.4, 22], "600 K": [0.015, 0.15, 1.5, 13], "900 K": [0.0097, 0.096, 0.96, 8.7]}, "second": {"300 K": [0.00012, 0.0012, 0.012, 0.1], "600 K": [0.00013, 0.0013, 0.013, 0.13], "900 K": [0.00013, 0.0013, 0.013, 0.13]}, "third": {"300 K": [3e-05, 0.0003, 0.0029, 0.023], "600 K": [3.6e-05, 0.00036, 0.0036, 0.038], "900 K": [5e-05, 0.0005, 0.005, 0.052]}}, "fermi_level_below_the_valence_band_top_eV": {"300 K": [-0.18, -0.12, -0.06, 0.01], "600 K": [-0.4, -0.28, -0.16, -0.03], "900 K": [-0.64, -0.46, -0.28, -0.1]}, "conductivity_mass_in_electron_masses": {"300 K": [3.5, 3.5, 3.5, 3.9], "600 K": [5.5, 5.5, 5.6, 6.3], "900 K": [8.6, 8.6, 8.7, 9.5]}, "seebeck_mass_in_electron_masses": {"300 K": [6.5, 6.5, 6.3, 4.8], "600 K": [4.5, 4.5, 4.4, 4.0], "900 K": [4.3, 4.3, 4.3, 4.2]}, "highest_power_factor_over_relaxation_time_1e10_W_per_m_K2_s": {"300 K": 14, "600 K": 15, "900 K": 16}, "doping_at_that_power_factor_per_cm3": {"300 K": 5e+20, "600 K": 8e+20, "900 K": 1e+21}, "seebeck_coefficient_at_that_power_factor_microvolt_per_K": {"300 K": 192, "600 K": 196, "900 K": 232}, "gap_of_these_bands_eV": 6.3}, "ground_state": {"method": "r²SCAN", "program": "dft", "energy_above_hull_meV_per_atom": 22, "magnetic_order": "none"}, "notes_on_the_results": {"notes": ["The bands have a gap of 6.30 eV, against a gap of 6.30 eV without spin–orbit coupling.", "Within 0.3 eV of their top, the valence bands have maxima at Γ (one valley), at Γ (one valley, 0.16 eV lower) and at Γ (one valley, 0.22 eV lower).", "The values without an axis are for grains of all orientations side by side. In so low a symmetry the axes are the conductivity's principal ones, which are found anew at each doping and temperature. It can conduct under 5% as well along the second and along the third as it does at best, so the coefficient there is of little use.", "The highest power factor is sought among the dopings of 10¹⁷ to 10²¹ per cm³ that give the coefficient the carriers' own sign, and leave the Fermi level within 0.5 eV of the gap. At 900 K it is still rising at one of those limits."]}, "run_times": {"this_property": ["r²SCAN+SOC single point with band energies, 3 runs (11 atoms, 60 k-points): from 11 s (bands at 35 k-points) to 37 s (bands at 78 k-points) on 16 vCPUs, summing to 66 s.", "BoltzTraP2, band interpolation and Boltzmann transport (11 atoms, 10 bands, 223 irreducible k-points): 8 s on 4 vCPUs (AMD EPYC).", "BoltzTraP2, band interpolation and search for valleys (11 atoms, 10 bands, 223 irreducible k-points): 4 s on 4 vCPUs (AMD EPYC).", "Together these used 18 vCPU-minutes."]}}